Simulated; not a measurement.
{"material": "P6₃/mmc Mg(0001) on Pm-3m VIr₃(111)", "family": "joints between two conductors", "design": {"substrate": "VIr3", "film": "Mg", "fit": 1}, "method": "One abrupt interface between two stoichiometric slabs in vacuum, at 0 K, with the film strained to the substrate. Indices are on the axes of each space group's standard setting. Each crystal was relaxed beforehand in r²SCAN+rVV10 in VASP. The learned potential PET-MAD ranked its faces and endings, and with D3 chose the arrangement, and but for magnetic metals and some other magnets set the film's thinning and inner displacements and each slab's far face, which DFT holds as they are. r²SCAN+rVV10 in our DFT code (PAW, 480 eV, dipole correction) relaxed up to 6 Å on each side of the interface, and the same atoms of each slab alone, for up to three pairs of endings. The values are those of the pair with the highest work of separation less the cost of its two cuts, which is the potential's less what the bare slabs gain in DFT.", "check_against_measurements": {"summary": "The works were compared with published values for 30 pairs. The 6 pairs of solid elements, whose values rest on estimated surface energies, were 0.27 J/m² off (root mean square), but the 24 of a metal on a carbide, nitride or boride, mostly measured as liquid drops and then raised by 28% (the median by which the solid metals' calculated surface energies exceed their liquids' measured surface tensions), were 1.3 J/m² too high on average, and their differences hardly beat predicting none (1.15 against 1.26 J/m²). The work functions of 41 faces, nearly all of elements, were 0.31 eV off, and 0.11 eV too low on average. Works between other compounds, and the distance, are unchecked. About a fifth of the library was added after this comparison: most of its magnets, ordered alloys and semimetals, every crystal of over 24 atoms, and those with Pr, Nd or a noble gas.", "properties": {"work of separation": {"bar": "missed, with an error in a change of 1.18 J/m², against a bar of 0.45 and 1.44 for predicting no change", "least_change_taken_as_resolved": "1.45 J/m²"}, "contact potential": {"bar": "missed, with an error in a change of 0.41 eV, against a bar of 0.30 and 0.82 for predicting no change", "least_change_taken_as_resolved": "0.45 eV"}}}, "warnings": ["Nothing tests how far the two crystals would react in time, or whether this interface could be grown. Other faces, endings or oxygen contents can give very different values."], "substrate": {"formula": "VIr3", "space_group": "Pm-3m", "lattice_lengths_A": [3.8, 3.8, 3.8], "face": "(111)", "cells_in_the_ending": 1, "outer_planes_before_relaxing": "VIr₃, VIr₃ at 2.2 Å", "on_the_relaxed_bare_face": "each element's outermost atom lies at a depth of 0.0 Å for Ir and 0.1 Å for V", "bare_work_function_eV": 5.49}, "film": {"formula": "Mg", "space_group": "P6_3/mmc", "lattice_lengths_A": [3.142, 3.142, 5.236], "face": "(0001)", "cells_in_the_ending": 1, "outer_planes_before_relaxing": "Mg, Mg at 2.6 Å", "note": "The lattice lengths are the unstrained crystal's, and the bare levels the strained film's.", "bare_work_function_eV": 3.85}, "fit": "3 cells of Mg(0001) on 1 of VIr₃(111), with [01-10] along [10-1], in 25.0 Å² and 39 atoms; the film is strained by −1.2% and −1.2% in the plane and +0.7% along its normal", "values": {"work_of_separation_J_per_m2": 3.12, "shortest_distance_across_A": 2.57, "contact_potential_eV": -1.64}, "standard_errors": {}, "definitions": {"work_of_separation_J_per_m2": "The energy to part the interface into two relaxed slabs, with the film still strained.", "shortest_distance_across_A": "The shortest distance between an atom of the substrate and one of the film.", "contact_potential_eV": "The film's work function less the substrate's, on the bare faces that join."}, "search": ["the learned potential PET-MAD, with D3's dispersion, relaxed 32 placings, and has a work of separation of 3.44 J/m² for this one", "VIr₃ ends, before relaxing and in one cell of its face, in VIr₃, VIr₃ at 2.2 Å", "Mg ends, before relaxing and in one cell of its face, in Mg, Mg at 2.6 Å"], "other_endings": [], "bonding": "shortest distance across 2.57 Å (Mg–Ir, the film's atom first); contacts within 1.17 times their covalent radii and 0.7 Å of both atoms' shortest: Mg–Ir 32.0 per nm² at 2.57–3.16 Å, Mg–V 4.0 per nm² at 2.69 Å", "structure": {"cell_A": [[5.374, 0.0, 0.0], [-2.687, 4.654, 0.0], [0.0, 0.0, 38.4]], "symbols": "V Ir Ir Ir V Ir Ir Ir V Ir Ir Ir V Ir Ir Ir V Ir Ir Ir V Ir Ir Ir Mg Mg Mg Mg Mg Mg Mg Mg Mg Mg Mg Mg Mg Mg Mg", "substrate_atoms": 24, "positions_from_the_learned_potential_A": [[2.69, 1.55, 7.47], [-1.31, 3.86, 7.41], [0.0, 1.59, 7.41], [1.32, 3.86, 7.41], [-0.0, 3.1, 9.45], [4.03, 0.77, 9.54], [2.69, 3.11, 9.54], [1.34, 0.77, 9.54], [-2.68, 4.65, 11.79], [1.34, 2.32, 11.74], [2.69, 0.0, 11.74], [4.03, 2.33, 11.74], [2.7, 1.54, 13.83], [-1.34, 3.88, 13.93], [0.0, 1.55, 13.94], [1.34, 3.88, 13.93], [-0.06, 3.12, 16.26], [4.02, 0.77, 16.12], [2.69, 3.09, 16.11], [1.36, 0.8, 16.12], [-2.57, 4.61, 18.1], [1.28, 2.4, 18.28], [2.67, 0.03, 18.39], [3.99, 2.3, 18.36], [2.0, 1.74, 30.99], [2.9, 0.19, 28.36], [2.0, 1.74, 25.75], [2.9, 0.19, 23.2], [2.08, 1.69, 20.6], [-0.68, 3.29, 30.99], [0.21, 1.74, 28.36], [-0.68, 3.29, 25.75], [0.22, 1.73, 23.16], [-0.62, 3.31, 20.61], [4.69, 0.19, 30.99], [2.9, 3.29, 28.36], [4.69, 0.19, 25.75], [2.9, 3.3, 23.15], [4.56, 0.24, 20.59]], "relaxed_positions_A": [[2.69, 1.55, 7.47], [-1.31, 3.86, 7.41], [0.0, 1.59, 7.41], [1.32, 3.86, 7.41], [-0.0, 3.1, 9.45], [4.03, 0.77, 9.54], [2.69, 3.11, 9.54], [1.34, 0.77, 9.54], [-2.68, 4.65, 11.79], [1.34, 2.32, 11.74], [2.69, 0.0, 11.74], [4.03, 2.33, 11.74], [2.7, 1.55, 13.84], [-1.33, 3.88, 13.93], [0.0, 1.55, 13.93], [1.35, 3.88, 13.93], [-0.04, 3.12, 16.27], [4.03, 0.77, 16.11], [2.69, 3.11, 16.12], [1.34, 0.79, 16.12], [-2.61, 4.63, 18.11], [1.31, 2.4, 18.29], [2.65, 0.02, 18.37], [4.01, 2.29, 18.33], [1.98, 1.74, 31.04], [2.87, 0.18, 28.4], [1.97, 1.74, 25.79], [2.88, 0.18, 23.25], [2.09, 1.66, 20.62], [-0.71, 3.29, 31.04], [0.18, 1.73, 28.4], [-0.71, 3.29, 25.79], [0.2, 1.74, 23.2], [-0.61, 3.28, 20.61], [4.66, 0.19, 31.04], [2.87, 3.28, 28.4], [4.66, 0.19, 25.79], [2.89, 3.29, 23.19], [4.55, 0.19, 20.64]], "largest_force_eV_per_A": 0.04}, "run_times": ["structure search with the learned potential PET-MAD and D3 (39 atoms): 108 s on 16 vCPUs (AMD EPYC).", "r²SCAN+rVV10 relaxation of a slab in our DFT code, 3 runs (15 to 39 atoms): 22 to 140 s each on 16 vCPUs (Intel Xeon).", "r²SCAN+rVV10 single point of a slab in our DFT code, 3 runs (15 to 39 atoms): 19 to 207 s each on 16 vCPUs (Intel Xeon)."]}